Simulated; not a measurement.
{"formula": "Fe8Co2Ga", "space_group": "C2/m", "property": "Bader charges", "method": {"name": "r²SCAN, with Bader's analysis of the density", "program": "our DFT code", "known_error": "In our tests on over 100 crystals, our DFT code's and VASP's mean charges of an element differed by 0.01 e in the median, and by about 0.3 e at most, in perchlorates, where our DFT code's match a calculation with all the electrons."}, "notes": ["Sites are numbered by element in the order of the structure's list, and are given only where an element's atoms differ by 0.05 e or more.", "A Bader charge is not an oxidation state: in a salt it's usually smaller, and in an alloy it also counts how the atoms share the space.", "Our own script averages the atoms' charges, and gives any maximum of the density on a bond between two like atoms of a non-metal or metalloid to those atoms.", "Electrons between the atoms, as in an electride, count as an atom's unless the density has a maximum there.", "The remaining notes are on the crystal's structure and ground state.", "r²SCAN puts the magnetic metals Cr, Fe and Co too low in energy beside many of their compounds, so one that has been made can seem unstable, most of all where that element is among its competing phases.", "r²SCAN can give a metal moments that are too large, or that the real one lacks, and can choose the wrong order."], "values": {"mean_charges_e": {"Fe": 0.06, "Co": -0.18, "Ga": -0.14}, "charges_of_unlike_sites_e": {"Fe1": 0.08, "Fe2": 0.09, "Fe3": 0.07, "Fe4": 0.01}, "mean_basin_volumes_Å3": {"Fe": 11.6, "Co": 11.8, "Ga": 13.3}}, "structure": {"cell": {"a": 14.62, "b": 2.889, "c": 6.374, "beta": 105.85}, "sites": [["Fe", "4i", 0.0921, 0, 0.4491], ["Fe", "4i", 0.1817, 0, 0.9019], ["Fe", "4i", 0.3582, 0, 0.817], ["Fe", "4i", 0.4541, 0, 0.2804], ["Co", "4i", 0.2729, 0, 0.3661], ["Ga", "2a", 0, 0, 0]], "relaxed_in": "r²SCAN", "starting_structure": "a calculated one from the Alexandria database"}, "ground_state": {"method": "r²SCAN", "program": "our DFT code", "energy_above_hull_meV_per_atom": 45, "magnetic_order": "ferromagnetic"}, "run_times": {"this_property": ["Our DFT code, r²SCAN single point with Bader charges (11 atoms, 756 k-points, spin-polarised): 84 s on 16 vCPUs (AMD EPYC)."]}}